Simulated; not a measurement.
{"formula": "HfVZn4", "space_group": "F-43m", "property": "electric field gradients and quadrupole couplings", "method": {"name": "r²SCAN", "program": "dft", "known_error": "In our tests on 74 crystals, none a known magnet or with a U, 83 quadrupole couplings lay typically 10% from the measured ones, but small ones can be far off, and in four salts with nearly degenerate d orbitals Fe's Mössbauer splittings were mostly 1.6 to 3 times too large."}, "notes": ["The gradients are for atoms at rest. Vzz is the tensor's principal value of largest size. A coupling is the size of eQVzz/h, for the isotope's tabulated quadrupole moment Q (Stone, IAEA, INDC(NDS)-0833, 2021).", "Spin–orbit coupling is left out, which can move the gradients at and beside Hf. In our tests it moved some heavy elements' by next to nothing, and Bi's in Bi₂Se₃ by over half.", "The gradients are those of the magnetic state, whose order, uneven filling of the orbitals or slight distortion can give a site a gradient or an asymmetry that the structure's symmetry forbids. Where it makes a site's atoms differ, the largest is given. An NQR line leaves out the hyperfine field of that order, which would split it.", "The remaining notes are on the crystal's structure and ground state.", "r²SCAN can give a metal moments that are too large, or that the real one lacks, and can choose the wrong order."], "structure": {"cell": {"a": 7.124}, "sites": [["Hf", "4a", 0, 0, 0], ["V", "4c", 0.25, 0.25, 0.25], ["Zn", "16e", 0.6249, 0.6249, 0.6249]], "relaxed_in": "r²SCAN", "starting_structure": "a calculated one from the Alexandria database"}, "values": {"sites": {"Hf": {"Vzz_1e21_V_per_m2": 0.0}, "V": {"Vzz_1e21_V_per_m2": 0.0}, "Zn": {"Vzz_1e21_V_per_m2": 1.12, "asymmetry": 0.0, "Vzz_axis": "along ⟨111⟩", "isotope": "67Zn", "quadrupole_coupling_size_MHz": 3.31, "highest_NQR_line_MHz": 0.994}}}, "ground_state": {"method": "r²SCAN", "program": "dft", "energy_above_hull_meV_per_atom": 0, "magnetic_order": "ferromagnetic"}, "notes_on_the_results": {"notes": ["Among the atoms of Zn, Vzz lies along 4 different directions."]}, "run_times": {"this_property": ["r²SCAN single point with electric field gradients, 2 runs (6 atoms, spin-polarised): 54 s (13×13×13 k-mesh) and 1.7 min (16×16×16 k-mesh) on 4 vCPUs (AMD EPYC)."]}}